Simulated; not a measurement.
{"formula": "Hf4ZnGa10Al", "space_group": "P4mm", "property": "Bader charges", "method": {"name": "r²SCAN, with Bader's analysis of the density", "program": "our DFT code", "known_error": "In our tests on over 100 crystals, our DFT code's and VASP's mean charges of an element differed by 0.01 e in the median, and by about 0.3 e at most, in perchlorates, where our DFT code's match a calculation with all the electrons."}, "notes": ["Sites are numbered by element in the order of the structure's list, and are given only where an element's atoms differ by 0.05 e or more.", "A Bader charge is not an oxidation state: in a salt it's usually smaller, and in an alloy it also counts how the atoms share the space.", "Our own script averages the atoms' charges, and gives any maximum of the density on a bond between two like atoms of a non-metal or metalloid to those atoms.", "Electrons between the atoms, as in an electride, count as an atom's unless the density has a maximum there.", "The values leave out spin–orbit coupling."], "values": {"mean_charges_e": {"Hf": 1.23, "Zn": -0.32, "Ga": -0.48, "Al": 0.22}, "charges_of_unlike_sites_e": {"Hf1": 1.02, "Hf2": 1.3, "Hf3": 1.3, "Hf4": 1.31, "Ga1": -0.51, "Ga2": -0.49, "Ga3": -0.61, "Ga4": -0.36, "Ga5": -0.5, "Ga6": -0.45}, "mean_basin_volumes_Å3": {"Hf": 15.0, "Zn": 15.2, "Ga": 17.6, "Al": 14.3}}, "structure": {"cell": {"a": 3.942, "c": 17.108}, "sites": [["Hf", "1a", 0, 0, 0], ["Hf", "1a", 0, 0, 0.2357], ["Hf", "1b", 0.5, 0.5, 0.5007], ["Hf", "1b", 0.5, 0.5, 0.7364], ["Zn", "1a", 0, 0, 0.4955], ["Ga", "1a", 0, 0, 0.7388], ["Ga", "1b", 0.5, 0.5, 0.2473], ["Ga", "2c", 0.5, 0, 0.1175], ["Ga", "2c", 0.5, 0, 0.373], ["Ga", "2c", 0.5, 0, 0.6157], ["Ga", "2c", 0.5, 0, 0.8696], ["Al", "1b", 0.5, 0.5, 0.9936]], "relaxed_in": "r²SCAN", "starting_structure": "a calculated one, made by putting other elements into a structure from the Materials Project or the Crystallography Open Database and relaxing it with the learned potential PET-OMat"}, "ground_state": {"method": "r²SCAN", "program": "our DFT code", "energy_above_hull_meV_per_atom": 24, "magnetic_order": "none"}, "run_times": {"this_property": ["Our DFT code, r²SCAN single point with Bader charges (16 atoms, 324 k-points): 69 s on 4 vCPUs (AMD EPYC)."]}}